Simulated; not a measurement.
{"formula": "Sc3Ru2RhGa3", "space_group": "P-62m", "property": "orbital make-up of the electronic states", "method": {"name": "r²SCAN, with Löwdin's projections of the states", "program": "our DFT code", "known_error": "In our tests on 61 crystals, our DFT code and VASP agreed within 0.05 eV on a centre and 1 point on a share nine times in ten, but another choice of orbitals often changes a share by 10 to 60% of itself, and typically moves a centre by 0.1 eV, or by 0.3 for an early metal's d and 0.7 for a metal's p."}, "notes": ["Our DFT code projects the states on free atoms' orbitals, made orthogonal by Löwdin's method, and our own script averages over energy, so counts and shares are approximate.", "A shell's centre is the mean energy of the middle 80% of its filled states, over all its element's atoms, and its marks are the means around their 10% and 90% points. Its count includes its share of the bonds, so a formally empty shell has one too.", "Energies are from the Fermi level, and states are counted down to −12 eV, or −17 for Sc 3d, Ga 4s and Ga 4p. A shell may have gaps between its marks, so its centre is a mean and needn't be a level. Weight in a distant band can pull a mark far out, and the centre too.", "Densities of states are of both spins, and are converged to about 5%, except beside narrow peaks and in dips. Those at the Fermi level are averaged over about 0.1 eV, so beside a steep edge they take in its tail.", "The rest of the states lies in shells that aren't named, such as most elements' outer s, or in no orbital, as between the atoms. Most metals' empty p shells aren't projected on, so their neighbours' counts and shares take in part of that weight.", "The d shell of Sc is wide enough to take in part of the neighbours' states, so its weight in the filled states and at the Fermi level can be too high."], "values": {"filled_shells": {"Sc 3d": {"electrons_per_atom": 1.8, "centre_eV": -2.15, "lower_mark_eV": -5.2, "upper_mark_eV": -0.4}, "Ru 4d": {"electrons_per_atom": 7.6, "centre_eV": -2.07, "lower_mark_eV": -3.5, "upper_mark_eV": -1.0}, "Rh 4d": {"electrons_per_atom": 8.4, "centre_eV": -2.72, "lower_mark_eV": -4.5, "upper_mark_eV": -1.4}, "Ga 4s": {"electrons_per_atom": 1.2, "centre_eV": -6.8, "lower_mark_eV": -8.4, "upper_mark_eV": -2.5}, "Ga 4p": {"electrons_per_atom": 2.2, "centre_eV": -2.96, "lower_mark_eV": -5.6, "upper_mark_eV": -0.5}}, "states_at_the_fermi_level_per_eV_per_atom": 0.6, "mean_states_per_eV_per_atom_in_ranges_from_the_fermi_level": {"−1.5 to 0 eV": 0.65, "−0.3 to 0 eV": 0.63, "0 to 0.3 eV": 0.72, "0 to 1.5 eV": 0.52}, "shares_at_the_fermi_level_percent": {"Sc 3d": 33, "Ga 4p": 29, "Ru 4d": 22, "Rh 4d": 7, "Ga 4s": 2, "the rest": 8}, "states_at_the_fermi_level_per_eV_per_atom_of_its_element": {"Sc 3d": 0.59, "Ru 4d": 0.58, "Rh 4d": 0.39, "Ga 4s": 0.041, "Ga 4p": 0.51}}, "structure": {"cell": {"a": 7.185, "c": 3.328}, "sites": [["Sc", "3f", 0.3916, 0, 0], ["Ru", "2d", "1/3", "2/3", 0.5], ["Rh", "1a", 0, 0, 0], ["Ga", "3g", 0.7237, 0, 0.5]], "relaxed_in": "r²SCAN", "starting_structure": "a calculated one from the Open Quantum Materials Database"}, "ground_state": {"method": "r²SCAN", "program": "our DFT code", "energy_above_hull_meV_per_atom": 68, "magnetic_order": "none"}, "notes_on_the_results": {"notes": ["Within 1.5 eV of the Fermi level the density of states, per eV and atom and averaged over about 0.1 eV, is highest (1.10) at the lower end of that range. Within 1.5 eV of the Fermi level it is lowest (0.25) at the upper end of that range."]}, "run_times": {"this_property": ["Our DFT code, r²SCAN single point with density of states (9 atoms, 396 k-points, 2,420-point k-mesh for the density of states): 25 s on 16 vCPUs (AMD EPYC)."]}}